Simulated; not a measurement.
{"formula": "Ba3La2Ti2Nb2O15", "space_group": "P-3m1", "property": "elastic stiffness", "method": {"name": "r²SCAN, from the stresses under small strains with the atoms relaxed, at 0 K", "program": "dft", "known_error": "In our tests of r²SCAN on semiconductors and insulators without moments, the bulk modulus was typically 6% from the measured one (167 crystals), and the shear modulus 4%, mostly too high (57)."}, "notes": ["The remaining notes are on the crystal's structure and ground state.", "The gap in r²SCAN is typically 20 to 30% too narrow, by our tests."], "caution": "Some of these results are doubtful; see the notes after them.", "values": {"bulk_modulus_GPa": null, "shear_modulus_GPa": null, "young_modulus_GPa": null, "poisson_ratio": null, "elastically_stable": null, "elastic_constants_GPa": null, "density_g_per_cm3": 6.24}, "structure": {"cell": {"a": 5.666, "c": 11.586}, "sites": [["Ba", "1a", 0, 0, 0], ["Ba", "2d", "1/3", "2/3", 0.4231], ["La", "2d", "1/3", "2/3", 0.7877], ["Ti", "2d", "1/3", "2/3", 0.0976], ["Nb", "2c", 0, 0, 0.3078], ["O", "3e", 0.5, 0, 0], ["O", "6i", 0.169, 0.831, 0.1927], ["O", "6i", 0.1706, 0.8294, 0.6197]], "relaxed_in": "r²SCAN", "starting_structure": "a calculated one from the Materials Project"}, "ground_state": {"method": "r²SCAN", "program": "dft", "energy_above_hull_meV_per_atom": 28, "magnetic_order": "none"}, "notes_on_the_results": {"notes": ["The different strains' stresses disagree too much to give reliable elastic constants.", "A linear fit to the stresses all the same gives, in GPa, C₁₁ = 252, C₁₂ = 101, C₁₃ = 72.5, C₃₃ = 195, C₄₄ = 10.1, C₁₄ = 11.9 (atoms relaxed under strains of about 1%, x along a and y in the plane of a and b). Hill's mean of those gives a bulk modulus of 130 GPa and a shear modulus of 33.4 GPa. These numbers may be far off, and don't count as results."]}, "run_times": {"this_property": ["r²SCAN relaxation in a fixed cell for the elastic constants, 4 runs (24 atoms, 75 k-points): from 28 s to 36 s (both of those: 9 steps) on 16 vCPUs (AMD EPYC), summing to 2.1 min."]}}